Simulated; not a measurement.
{"formula": "BeZnGe2As4", "space_group": "I-4", "property": "point defect", "of": {"defect": "As vacancy"}, "method": {"name": "r²SCAN supercell at one k-point, searched from several starting structures in PBEsol, corrected for its size, and set against HSE06's band edges", "program": "VASP 6.6.1, with our DFT code for the band edges and the permittivity, and pydefect 0.10.1 for the correction", "known_error": "Seven anion vacancies' levels were 0.6 eV from measured ones on average; formation energies were 0.5 eV off for Schottky and Frenkel pairs, nearly all in halides, and a like calculation of neutral oxygen vacancies was 0.8 eV off."}, "notes": ["Charges from +3 to −3 were calculated, in a supercell of 48 atoms whose images lie 10.3 Å apart. There, at one mean-value k-point, away from Γ, VASP relaxed 20 defect structures with PBEsol, and then, with r²SCAN, the best at each charge that the defect held. A relaxation stops, often at its first step in the second functional, once it is predicted to gain under 4 meV more in the first or 8 meV in the second, and that gain is counted. One that runs out of steps may have up to 50 meV left. The size correction (after Kumagai and Oba) uses a static permittivity of 13.4 to 13.7 by axis."], "caution": "Some of these results are doubtful; see the notes after them.", "structure": {"cell": {"a": 5.53, "c": 11.049}, "sites": [["Be", "2a", 0, 0, 0], ["Zn", "2c", 0, 0.5, 0.25], ["Ge", "2b", 0, 0, 0.5], ["Ge", "2d", 0, 0.5, 0.75], ["As", "8g", 0.2363, 0.2369, 0.12]], "relaxed_in": "r²SCAN", "starting_structure": "a calculated one from the Open Quantum Materials Database"}, "values": {"host_band_gap_eV": 1.3, "stable_charges": [0, -1], "further_charges_may_be_stable": true, "transition_levels": [{"charges": "0/-1", "above_valence_band_eV": 0.5, "below_conduction_band_eV": 0.8}], "formation_energy_with_fermi_level_at_valence_band_top_eV": {"0": 1.91, "-1": 2.42, "-2": 4.02, "-3": 5.29}, "formation_energy_with_fermi_level_in_mid_gap_eV": 1.77, "growth_for_these_energies": {"favours_the_defect": "most", "chemical_potentials_from_elements_at_0_K_eV": {"As": -0.41}, "in_equilibrium_with": ["the phases into which the crystal would decompose, in its place", "elemental Ge", "solid ZnGeAs₂ from the Materials Project", "solid Zn₃As₂ from the Materials Project"]}, "opposite_growth": {"chemical_potentials_from_elements_at_0_K_eV": {"As": 0.0}, "in_equilibrium_with": ["the phases into which the crystal would decompose, in its place", "elemental As"], "adds_to_formation_energy_eV": 0.41}, "unpaired_electrons": {"0": 1, "-1": 0}, "capture_of_a_carrier": {"charge_before": 0, "captures": "electron", "zero_phonon_line_eV": 0.8, "relaxation_energy_eV": 0.2, "mean_phonon_energy_meV": 26, "huang_rhys_factor": 7.6, "classical_barrier_to_nonradiative_capture_eV": 0.46, "emission_peak_if_radiative_eV": 0.6, "emission_width_at_300_K_eV": 0.25}}, "ground_state": {"method": "r²SCAN", "program": "our DFT code", "energy_above_hull_meV_per_atom": 9, "magnetic_order": "none"}, "notes_on_the_results": {"notes": ["Aligned by the mean electrostatic potential, HSE06's valence-band top lies 0.19 eV below r²SCAN's, and its conduction-band bottom 0.20 eV above r²SCAN's, whose gap is 0.91 eV with the supercell's settings. Unless it is said below, a deep level stays put while those edges move, so its depth changes by that edge's shift.", "At a charge of +1, its nearest Be (at first 2.28 Å away) moves about 0.45 Å outwards, its nearest Zn (at first 2.43 Å away) moves about 0.3 Å outwards, and its 2 nearest Ge (at first 2.44 Å away) move about 0.25 Å inwards. At a charge of 0, with one unpaired electron and 56% of the atoms' spin on two Ge and two As, its nearest Be (at first 2.28 Å away) moves about 0.45 Å outwards, its nearest Zn (at first 2.43 Å away) moves about 0.2 Å outwards, and its 2 nearest Ge (at first 2.44 Å away) move about 0.3 Å inwards. At a charge of −1, its nearest Be (at first 2.28 Å away) moves about 0.45 Å outwards, its nearest Zn (at first 2.43 Å away) moves about 0.05 Å outwards, and its 2 nearest Ge (at first 2.44 Å away) move about 0.4 Å inwards.", "At a charge of −3 it or the atoms near it can rearrange, but the best such structure that was found misses being stable by 0.27 eV where it comes nearest: one Zn atom nearby moves 2.1 Å, into the empty site, and then has 1 Be at 2.25 Å and 2 Ge at 2.46 to 2.58 Å.", "These energies put the crystal 9 meV per atom above its competing phases of other formulas, which is within the functional's error, so it is taken as level with them, which narrows the chemical potentials' range or fixes them.", "At a charge of 0 the defect can capture an electron from the conduction-band bottom, which frees 0.80 eV. The atoms then move, by 2.8 amu^½ Å in mass-weighted distance, and give 0.20 eV to phonons, so the emission peaks at 0.60 eV. Of that relaxation, 0.02 eV is the correction for the cell's size, mostly for the ions' polarisation beyond it. The motion and its forces are only those within the cell. By the forces that set off that motion, the phonons' mean energy is 26 meV, and so the Huang–Rhys factor is 7.6. That makes the band 0.17 eV wide at half its height in the cold, and 0.25 eV at 300 K. The two states' parabolas cross 0.46 eV up, which is the classical barrier to capture without light. Any error in HSE06's gap passes into these energies. Stiff modes rule the phonons' mean energy, so the Huang–Rhys factor is a lower bound. In our tests in GaN, this method's emission peaks were 0.15 to 0.9 eV too low.", "The energy at a charge of +1 turns on whether one of its orbitals shifts with a band edge from r²SCAN to HSE06, so neither that nor its levels are settled. Whether a charge more positive than 0 is stable isn't known, since that turns on an energy that this method can't give.", "These numbers aren't settled, and are only for information. With the Fermi level at the valence-band top, the formation energy came out at 1.73 eV at a charge of +1. Counted from the valence-band top, the runs put the level (+1/0) at 0.18 eV.", "The size correction reaches 1.7 eV, so the energy at a charge of −3 is less sure. Only the nearest neighbours are listed, so longer bonds may be left out.", "The remaining notes are on the crystal's structure and ground state.", "At its size, the gap in r²SCAN is typically 20 to 40% too narrow, by our tests, and can be under half the real one."]}, "run_times": {"this_property": ["Our DFT code, r²SCAN single point (8 atoms, 4×4×4 k-mesh): 8 s on 4 vCPUs (AMD EPYC).", "Our DFT code, HSE06 single point with band energies (8 atoms, 5×5×5 k-mesh, bands at 3 k-points): 98 s on 16 vCPUs (AMD EPYC).", "Our DFT code, r²SCAN single point with band energies (8 atoms, 128 k-points, bands at 4 k-points): 11 s on 4 vCPUs (AMD EPYC).", "Our DFT code, r²SCAN DFPT Γ-point phonons, permittivity and Born charges with their ground state (8 atoms, 128 k-points, 432-point k-mesh for the density and further k-points of its own for the field's response): 2.1 min on 16 vCPUs (AMD EPYC).", "pydefect, finite-size charge corrections, 23 runs: 2 to 3 s each on 4 vCPUs, summing to 55 s.", "Its runs, timed or not, include those on the perfect crystal, and any on an element, but not those behind its hull of competing phases."]}}